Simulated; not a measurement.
{"formula": "Pd5Pt4Zn", "space_group": "Pmmm", "property": "plasma frequency and Fermi velocity", "method": {"name": "r²SCAN", "program": "The DFT code and BoltzTraP2 26.3.1", "known_error": "In our tests on 28 metals, its plasma frequencies missed the measured ones by 13% in the median and were mostly too high, most of all in the magnets Fe and FeSn, at 1.7 and 2.6 times the measured."}, "notes": ["BoltzTraP2 interpolated the bands from 4410 irreducible k-points. The sums over the Fermi surface are at 300 K, without spin–orbit coupling. The plasma frequency is Drude's, unscreened. All electrons are taken to have one mean free path λ, which isn't calculated. Correlations that make electrons heavier are left out.", "These are the figures of the magnetic order that is given, and can change much with that order."], "caution": "The crystal's structure or ground state is in some doubt; see the notes after the results.", "values": {"plasma_frequency_eV": 4.87, "rms_fermi_velocity_1e5_m_per_s": 3.13, "resistivity_times_mean_free_path_1e-16_ohm_m2": 8.07, "lowest_plasma_frequency_eV": 3.4, "highest_plasma_frequency_eV": 6.07, "resistivity_times_mean_free_path_along_best_axis_1e-16_ohm_m2": 5.29, "resistivity_times_mean_free_path_along_worst_axis_1e-16_ohm_m2": 17.4, "spin_polarisation_of_current_percent": 12}, "structure": {"cell": {"a": 2.768, "b": 3.877, "c": 13.877}, "sites": [["Pd", "1a", 0, 0, 0], ["Pd", "2q", 0, 0, 0.2023], ["Pd", "2q", 0, 0, 0.4038], ["Pt", "2t", 0.5, 0.5, 0.1003], ["Pt", "2t", 0.5, 0.5, 0.3029], ["Zn", "1h", 0.5, 0.5, 0.5]], "relaxed_in": "r²SCAN", "starting_structure": "a calculated one from the Alexandria database"}, "ground_state": {"method": "r²SCAN", "program": "dft", "energy_above_hull_meV_per_atom": 35, "magnetic_order": "ferromagnetic", "kind_of_order_is_decided_in_this_method": false}, "notes_on_the_results": {"notes": ["The plasma frequency is 6.07 eV along a, 4.76 along b and 3.40 along c, with a root mean square of 4.87.", "The resistivity times λ is 5.29 × 10⁻¹⁶ Ω m² along a, 8.00 along b and 17.4 along c, with a harmonic mean of 8.07.", "The mean plasma frequency is 3.65 eV for the majority spin and 3.22 eV for the minority spin, which add in squares. In these sums the two spins have 0.60 and 0.78 states per eV and atom, with root-mean-square velocities of 3.56 and 2.75 × 10⁵ m/s. With one relaxation time, the current's spin polarisation is 12%, in favour of the majority spin.", "The remaining notes are on the crystal's structure and ground state.", "The magnetic order is undecided, since the lowest states are too close to rank with confidence. DFT often gives a metal weak moments that the real one lacks, so this one's may not be real."]}, "run_times": {"this_property": ["r²SCAN single point with band energies, 24 runs (10 atoms, 594 k-points, spin-polarised): from 23 s (bands at 312 k-points) to 51 s (bands at 320 k-points) on 16 vCPUs (AMD EPYC), summing to 13 min.", "BoltzTraP2, band interpolation and Boltzmann transport, 4 runs (10 atoms, 37 bands): from 21 s (266 irreducible k-points) to 40 s (1,652 irreducible k-points) on 4 vCPUs (Intel Xeon), summing to 1.9 min.", "BoltzTraP2, band interpolation and Boltzmann transport (10 atoms, 37 bands, 4,410 irreducible k-points): 90 s on 32 vCPUs (Intel Xeon).", "Together these used 4.5 vCPU-hours."]}}